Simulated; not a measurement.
{"formula": "GdAg2In", "space_group": "Fm-3m", "property": "surface energy and work function", "of": {"face": "(1 0 0)", "termination": "half a plane of Ag, with GdIn at 1.75 Å beneath it as cut"}, "method": {"name": "r²SCAN on a slab", "program": "dft", "known_error": "In our r²SCAN tests on four faces of Fe and Ni, work functions were 0.25 to 1.0 eV too low, and Fe's mean surface energy matched measurement; other magnets' are untested."}, "notes": ["The slab was started in the crystal's magnetic order, and no other was tried at the face.", "The surface stress is rough: in our test on one face of a metal, it went from 0.8 to 1.9 N/m with the mesh and the thickness.", "The moments are sizes, for each element's outermost atoms, however deep those lie. Each is within a sphere whose radius is about 0.4 of its atom's shortest bond, so a change in that bond at the face changes the value by that alone.", "The cut leaves half of one plane on each side, and a face that ends in a whole plane can have very different values.", "The cut breaks 16.4 Ag–Ag (3.50 Å), 16.4 Ag–In (3.03 Å), 16.4 Gd–Ag (3.03 Å) and 8.2 Gd–In (3.50 Å) bonds per nm², for the two new faces together.", "The slab is bare and stoichiometric. A learned potential (PET-OMat, with Tb for Gd) chose its cut and starting positions, from which r²SCAN relaxed it. A reconstruction may have been missed, and no other thickness was tried.", "The remaining notes are on the crystal's structure and ground state.", "r²SCAN can choose the wrong magnetic order in a metal."], "structure": {"cell": {"a": 6.994}, "sites": [["Gd", "4a", 0, 0, 0], ["Ag", "8c", 0.25, 0.25, 0.25], ["In", "4b", 0.5, 0.5, 0.5]], "relaxed_in": "r²SCAN", "starting_structure": "a measured one from the Crystallography Open Database", "slab": {"atoms": 24, "thickness_A": 10.5, "surface_cell": {"a": 4.95, "b": 9.89, "gamma": 90.0}}}, "values": {"surface_energy_J_per_m2": 1.18, "work_function_eV": 3.88, "tensile_surface_stress_averaged_over_directions_N_per_m": 1.1, "outer_atoms_move_out_from_slab_middle_A": {"Ag": -0.21}, "moment_within_spheres_of_topmost_atoms_μB": {"Gd": 7.14}, "their_moment_within_spheres_in_the_crystal_μB": {"Gd": 7.13}}, "ground_state": {"method": "r²SCAN", "program": "dft", "energy_above_hull_meV_per_atom": 0, "magnetic_order": "antiferromagnetic"}, "notes_on_the_results": {"notes": ["Another cut of this face gives 1.19 J/m², as the mean of its two sides."]}, "run_times": {"this_property": ["The learned potential PET-OMat, first guess at the structure, which DFT may not use (8 atoms): 7 s on 4 vCPUs (AMD EPYC).", "The learned potential PET-OMat, screening and relaxations of candidate slabs, 3 runs (at most 96 atoms): from 20 s (1 face) to 2.2 min (8 faces) on 16 vCPUs, summing to 3.0 min.", "r²SCAN relaxation in a fixed cell, 6 runs (spin-polarised, cell with vacuum): from 40 s (16 atoms, 64 k-points, 5 steps) to 3.8 min (32 atoms, 40 k-points, 4 steps) on 16 vCPUs, summing to 12 min.", "r²SCAN single point, 10 runs (spin-polarised): from 20 s (8 atoms, 1,089 k-points) to 3.0 min (32 atoms, 77 k-points, cell with vacuum) on 16 vCPUs (AMD EPYC), summing to 15 min.", "Together these used 7.9 vCPU-hours.", "These runs were for 6 cuts of its faces together."]}}